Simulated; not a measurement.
{"fragment": "CHC", "formula": "C2H", "covered_by": "N*, 16 in the cell, or 13.8 a nm²", "face": "Al₃Sc(111)", "about": "Part of a network of reactions for the thermal atomic layer deposition of Al3Sc on itself. The slab was cut from the crystal at rev-vdW-DF2's lattice (a = 4.094 Å), and is 7.3 Å thick, with its lowest 50% of atoms held and Al and Sc outermost. In rev-vdW-DF2 it had the lowest surface energy of 9 endings of 5 low-index faces that aren't polar, each in its smallest cell, at chemical potentials midway between those of the film's equilibria with its two neighbouring solids. In rev-vdW-DF2's tests of this slab with Cl, CO and an adatom, a finer k-mesh than the energies' moved an energy of adsorption by up to 0.03 eV (2.3%), a wider cell (where the site was the same) by 0.04 eV (2.8%), and more held layers by 0.11 eV (7.6%), where the percentages are of those energies' mean size.", "method": "Plane-wave PAW DFT in our DFT code. rev-vdW-DF2 made the structures and vibrations, from starts that learned potentials proposed, and r²SCAN+rVV10, optB88-vdW and RPBE are single points on those structures. optB88-vdW is close kin to rev-vdW-DF2, so their agreement shows little. RPBE has no dispersion, so it binds large fragments too weakly, to the slab and to each other. A star marks what is adsorbed. Energies are electronic, with no zero-point energy unless they say so. PET-MAD ran with D3 dispersion. The slab is Al48Sc16, with its lowest 32 atoms held, in a cell of 1.16 nm² by 25 Å, with a dipole correction. Its k-mesh is 2×2 shifted for structures and 3×3 shifted for energies, which are extrapolated from a Gaussian smearing of 0.2 eV. Each energy had a search for lower electronic states. rev-vdW-DF2's also tested for a magnet, and the other methods have spin only where it found one. In a bond or a structure the slab's atoms are marked (s) and the layer's (l), and z is from the slab's highest atom under the layer alone. Atoms count as bonded within 1.22 times the sum of their covalent radii plus 0.1 Å, and hollows of different stacking aren't told apart. Wavenumbers are with the slab held still, so by the reduced mass the stretch of a bond to one of its atoms is too low, by up to about half where that atom is much the lighter. The layer is held still too, so the stretch of a heavy atom's bond to one of its light atoms can be several times too low. The layer's copies are spectators, and whatever the equation names is added to them. Every structure has that same count, which stay whole on the slab but are arranged anew, and its energy is taken against the layer alone, as its own search arranged it, which needn't be the lowest way. What is added can squeeze the spectators into the rest of a small cell, which can cost more than on a wide face at this coverage. Only a metal atom that is added, bare or in a complex, may bond to spectators, and not if one of its ligands is their like. Any other bond to one counts as another species, and so as another step. Whether such a layer would form, or last at a process's temperature, isn't tested here.", "the_layer_alone_in_rev-vdW-DF2": {"copies_by_their_bonds": {"N to 2 Al and 1 Sc": 8, "N to 3 Al and 2 Sc": 4, "N to 3 Al and 1 Sc": 4}, "copies_under_a_slab_atom": 8, "it_rebuilds_the_face": "It moves atoms of the slab by up to about 1.2 Å."}, "known_errors": ["Against 9 binding energies of H, O and small molecules on Ru, Rh and Ir, derived from measurements, the mean absolute error was 0.33 eV (29% of the mean size) in rev-vdW-DF2, 0.49 (43%) in r²SCAN+rVV10, 0.33 (29%) in optB88-vdW and 0.29 (25%) in RPBE. In rev-vdW-DF2, all of them were too strong. RPBE's error is mostly that of NH₃ and two alkanes, which it binds too weakly or not at all. In rev-vdW-DF2, 7 differences between them of over 0.2 eV (0.61 on average) were 25% off, and 100% had the right sign. So rev-vdW-DF2 missed our pass mark (0.2 eV and 25%, with differences under 50% off and 85% right in sign). Trends between faces are barely tested. No measured case had a halogen, a precursor or a large ligand, or was on Mo or a compound.", "That check is of clean faces. Among spectators only two values were checked, water's binding among O on Ru and CO's barrier to burning among O on Rh (with 0.44 of a layer, against the measured 0.5), and the mean absolute error was 0.18 eV (20% of the mean size) in rev-vdW-DF2, 0.33 (37%) in r²SCAN+rVV10, 0.18 (21%) in optB88-vdW and 0.27 (30%) in RPBE. These are too few for a pass.", "A lower arrangement may exist. A fragment that is no step's reactant has seldom had such a start.", "Of 161 random states and tops on covered faces, a search twice as long from another seed found one lower by over 0.1 eV for 29 (18%), by 1.12 eV at most, and only a higher one for 25. It found one for 1 of the 2 that had none.", "In 14 random cases with no spin in the narrower cells, VASP's r²SCAN+rVV10 gave the saddles' heights over their two ends within 0.008 eV of this program's on average (1.0% of their mean size), and 0.04 eV at worst."], "search": "The learned potential PET-MAD relaxed 64 starts, and then 32 changes to the lowest. Some were set aside, as two spectators came within bonding distance (22 starts); one of the slab's atoms left its site (10 starts); it bonded to a spectator (8 starts). Another learned potential relaxed the lowest again. DFT relaxed 5 of the proposed structures.", "reaction": "2 CH4(g) → CHC* + 3.5 H2(g)", "its_energy_eV": {"covered": {"rev-vdW-DF2": 3.05, "r²SCAN+rVV10": 3.09, "optB88-vdW": 2.93, "RPBE": 3.73, "range": "0.80 eV, 25% of their mean size (0.16 eV without RPBE)", "signs": "agree"}, "clean": {"rev-vdW-DF2": 2.96, "r²SCAN+rVV10": 3.14, "optB88-vdW": 2.86, "RPBE": 3.71}}, "rise_from_the_clean_face_eV": {"rev-vdW-DF2": 0.09, "r²SCAN+rVV10": -0.05, "optB88-vdW": 0.07, "RPBE": 0.02, "range": "0.14 eV, of values near zero (0.14 eV without RPBE)", "signs": "differ"}, "in_rev-vdW-DF2": {"bonded": "C to 2 Al and 1 Sc", "bonded_on_the_clean_face": "C to 3 Al and 1 Sc; C to 2 Al and 1 Sc", "bonds_to_the_slab_Å": {"C1–Al(s)": [2.01, 2.18], "C1–Sc(s)": [2.71]}, "own_bonds_Å": {"C1–C2": 1.23, "C2–H3": 1.08}, "bader_charge_e": -0.87, "bader_charges_e": {"C1": -0.68, "C2": -0.39, "H3": 0.2}, "work_function_eV": {"the_layer_alone": 4.28, "with_it": 3.97}, "wavenumbers_cm-1": "76 115 277 297 405 689 732 1953 3316", "to_the_nearest_spectators_Å": ["C1–N(l) 2.94", "C1–N(l) 3.03", "C1–N(l) 3.04"], "structure_Å": "C1 0.00 0.00 1.10; C2 0.04 -1.04 1.74; H3 0.09 -1.97 2.29; Sc(s) 1.31 -0.73 -1.16; Al(s) -1.71 -0.58 -0.13; Al(s) -0.28 1.65 -0.02; N(l) -2.11 1.26 -0.53; N(l) -0.70 -1.23 -1.58; N(l) 0.75 1.27 -1.56"}, "doubts": ["Some of these results are doubtful; see the notes after them."], "notes_on_the_results": {"doubts": ["CHC*, with the layer, moves an atom of the slab by about 1.63 Å, so it doesn't simply lie on the face as that was cut.", "The layer itself may not last. In rev-vdW-DF2 a structure of it in which one of the slab's atoms left its site lay 0.34 eV lower, and was set aside."]}, "run_times": ["a search for a fragment's layers with the learned potential PET-MAD (84 atoms): 2,096 s on 16 vCPUs (AMD EPYC).", "anneals by molecular dynamics, and relaxations with a learned potential, and not DFT (80 atoms): 84 s on one shared H100.", "relaxations with a learned potential, and not DFT, 2 runs (80 to 83 atoms): 1 s each on one shared H100.", "rev-vdW-DF2 relaxation of a slab in our DFT code, 9 runs (80 to 83 atoms): 59 to 256 s each on 16 vCPUs (AMD EPYC, Intel Xeon).", "rev-vdW-DF2 single point on a slab in our DFT code, with a search for lower electronic states, 6 runs (80 to 83 atoms): 12 to 475 s each on 16 vCPUs (AMD EPYC, Intel Xeon).", "a search for a fragment's poses with the learned potential PET-MAD (67 atoms): 153 s on 16 vCPUs (AMD EPYC).", "a search for a fragment's poses among spectators with the learned potential PET-MAD (83 atoms): 287 s on 16 vCPUs (AMD EPYC).", "r²SCAN+rVV10 single point on a slab in our DFT code, with a search for lower electronic states, 3 runs (80 to 83 atoms): 107 to 322 s each on 16 vCPUs (AMD EPYC, Intel Xeon).", "optB88-vdW single point on a slab in our DFT code, with a search for lower electronic states, 3 runs (80 to 83 atoms): 35 to 94 s each on 16 vCPUs (AMD EPYC, Intel Xeon).", "RPBE single point on a slab in our DFT code, with a search for lower electronic states, 3 runs (80 to 83 atoms): 29 to 57 s each on 16 vCPUs (Intel Xeon).", "rev-vdW-DF2 force constants of an adsorbate by finite differences in our DFT code (83 atoms): 136 s on 16 vCPUs (AMD EPYC)."]}